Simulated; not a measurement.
{"formula": "Ba3Sr3Au4", "space_group": "Amm2", "property": "Bader charges", "method": {"name": "r²SCAN, with Bader's analysis of the density", "program": "our DFT code", "known_error": "In our tests on over 100 crystals, our DFT code's and VASP's mean charges of an element differed by 0.01 e in the median, and by about 0.3 e at most, in perchlorates, where our DFT code's match a calculation with all the electrons."}, "notes": ["Sites are numbered by element in the order of the structure's list, and are given only where an element's atoms differ by 0.05 e or more.", "A Bader charge is not an oxidation state: in a salt it's usually smaller, and in an alloy it also counts how the atoms share the space.", "Our own script averages the atoms' charges, and gives any maximum of the density on a bond between two like atoms of a non-metal or metalloid to those atoms.", "Electrons between the atoms, as in an electride, count as an atom's unless the density has a maximum there.", "The values leave out spin–orbit coupling."], "structure": {"cell": {"a": 4.62, "b": 12.209, "c": 12.419}, "sites": [["Ba", "2a", 0, 0, 0], ["Ba", "4d", 0, 0.158, 0.3478], ["Sr", "2a", 0, 0, 0.6882], ["Sr", "4e", 0.5, 0.2476, 0.5982], ["Au", "2b", 0.5, 0, 0.2029], ["Au", "2b", 0.5, 0, 0.497], ["Au", "4e", 0.5, 0.1339, 0.8423]], "relaxed_in": "r²SCAN", "starting_structure": "a calculated one from the Alexandria database"}, "values": {"mean_charges_e": {"Ba": 1.11, "Sr": 0.94, "Au": -1.54}, "charges_of_unlike_sites_e": {"Sr1": 1.28, "Sr2": 0.78, "Au1": -1.49, "Au2": -1.57, "Au3": -1.54}, "mean_basin_volumes_Å3": {"Ba": 31.1, "Sr": 29.5, "Au": 42.2}}, "ground_state": {"method": "r²SCAN", "program": "our DFT code", "energy_above_hull_meV_per_atom": 21, "magnetic_order": "none"}, "run_times": {"this_property": ["Our DFT code, r²SCAN single point with Bader charges (10 atoms, 252 k-points): 52 s on 4 vCPUs (AMD EPYC)."]}}